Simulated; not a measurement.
{"formula": "Li2AuGa", "space_group": "F-43m", "property": "orbital make-up of the electronic states", "method": {"name": "r²SCAN, with Löwdin's projections of the states", "program": "our DFT code", "known_error": "In our tests on 61 crystals, our DFT code and VASP agreed within 0.05 eV on a centre and 1 point on a share nine times in ten, but another choice of orbitals often changes a share by 10 to 60% of itself, and typically moves a centre by 0.1 eV, or by 0.3 for an early metal's d and 0.7 for a metal's p."}, "notes": ["Our DFT code projects the states on free atoms' orbitals, made orthogonal by Löwdin's method, and our own script averages over energy, so counts and shares are approximate.", "A shell's centre is the mean energy of the middle 80% of its filled states, over all its element's atoms, and its marks are the means around their 10% and 90% points. Its count includes its share of the bonds, so a formally empty shell has one too.", "Energies are from the Fermi level, and states are counted down to −12 eV, or −17 for Ga 4s and Ga 4p. A shell may have gaps between its marks, so its centre is a mean and needn't be a level. Weight in a distant band can pull a mark far out, and the centre too.", "Densities of states are of both spins, and are converged to about 5%, except beside narrow peaks and in dips. Those at the Fermi level are averaged over about 0.1 eV, so beside a steep edge they take in its tail.", "The rest of the states lies in shells that aren't named, such as most elements' outer s, or in no orbital, as between the atoms. Most metals' empty p shells aren't projected on, so their neighbours' counts and shares take in part of that weight.", "These states are calculated without spin–orbit coupling, which would split Au 5d."], "structure": {"cell": {"a": 6.172}, "sites": [["Li", "4a", 0, 0, 0], ["Li", "4c", 0.25, 0.25, 0.25], ["Au", "4b", 0.5, 0.5, 0.5], ["Ga", "4d", 0.75, 0.75, 0.75]], "relaxed_in": "r²SCAN", "starting_structure": "a measured one from the Crystallography Open Database"}, "values": {"filled_shells": {"Au 5d": {"electrons_per_atom": 9.6, "centre_eV": -5.0, "lower_mark_eV": -5.7, "upper_mark_eV": -4.1}, "Ga 4s": {"electrons_per_atom": 1.4, "centre_eV": -6.48, "lower_mark_eV": -8.5, "upper_mark_eV": -2.0}, "Ga 4p": {"electrons_per_atom": 2.9, "centre_eV": -2.6, "lower_mark_eV": -5.6, "upper_mark_eV": -0.4}}, "states_at_the_fermi_level_per_eV_per_atom": 0.28, "mean_states_per_eV_per_atom_in_ranges_from_the_fermi_level": {"−1.5 to 0 eV": 0.31, "−0.3 to 0 eV": 0.3, "0 to 0.3 eV": 0.28, "0 to 1.5 eV": 0.24}, "shares_at_the_fermi_level_percent": {"Ga 4p": 64, "Au 5d": 9, "Ga 4s": 5, "the rest": 22}, "states_at_the_fermi_level_per_eV_per_atom_of_its_element": {"Au 5d": 0.1, "Ga 4s": 0.058, "Ga 4p": 0.73}}, "ground_state": {"method": "r²SCAN", "program": "our DFT code", "energy_above_hull_meV_per_atom": 0, "magnetic_order": "none"}, "notes_on_the_results": {"notes": ["Within 1.5 eV of the Fermi level the density of states, per eV and atom and averaged over about 0.1 eV, is highest (0.35) at −1.00 eV. Within 1.5 eV of the Fermi level it is lowest (0.18) at the upper end of that range."]}, "run_times": {"this_property": ["Our DFT code, r²SCAN single point with density of states (4 atoms, 10×10×10 k-mesh, 18×18×18 k-mesh for the density of states): 10 s on 4 vCPUs (AMD EPYC)."]}}